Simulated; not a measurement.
{"formula": "RbSbOSe", "space_group": "Cc", "property": "relaxed structure and formation energy", "method": {"name": "r²SCAN+rVV10", "program": "dft"}, "notes": ["A learned potential took the relaxation's first steps, and DFT finished it. No distortion of lower symmetry was looked for, except any that an order of spins or orbitals brings, so the crystal may be unstable against one.", "The values with spin–orbit coupling rest on a further run, with no atom moved. All the others leave it out.", "The hull is built from a list of measured and predicted phases of these elements, in the same method. Most of those were relaxed by a learned potential and then loosely by DFT, which in a few left the potential's cell as it was.", "Our list of phases has no other structure of this formula, so none was compared.", "The gap in r²SCAN+rVV10 is typically 20 to 30% too narrow, by our tests.", "With spin–orbit coupling a gap in r²SCAN+rVV10 is usually too narrow, so it needn't be nearer the real one than the gap without."], "values": {"formation_energy_eV_per_atom": -1.225, "energy_above_hull_meV_per_atom": 39, "cohesive_energy_eV_per_atom": 3.52, "band_gap_eV": 2.13, "gap_is_direct": false, "least_direct_gap_eV": 2.22, "density_g_per_cm3": 4.42, "volume_Å3_per_atom": 28.38, "magnetic_order": "none", "formation_energy_with_spin_orbit_eV_per_atom": -1.219, "band_gap_with_spin_orbit_eV": 2.03, "least_direct_gap_with_spin_orbit_eV": 2.17, "dimensions_of_bonding": 3, "is_polar": true, "nearest_neighbours_Å": {"Sb–O": 2.0, "Sb–Se": 2.57, "Rb–O": 2.83}, "neighbours": {"Rb": "2 O at 2.83 and 2.89 Å (62° apart) and 4 Se at 3.46 to 3.64 Å", "Sb": "2 O at 2.00 and 2.05 Å (93° apart) and 2 Se at 2.57 and 3.25 Å [SbO₂Se trigonal pyramid; 1 more Se at 3.50 Å]", "O": "2 Sb at 2.00 and 2.05 Å (108° apart) and 2 Rb at 2.83 and 2.89 Å", "Se": "3 Sb (1 at 2.57, 1 at 3.25 and 1 at 3.50 Å) and 4 Rb at 3.46 to 3.64 Å"}, "shortest_distances_of_other_pairs_Å": {"Sb–Sb": 3.27, "Rb–Sb": 3.77}, "lowest_mixture_of_other_formulas": [{"formula": "RbSb3O5", "space_group": "P2_1/c", "share_of_atoms": 0.45, "formation_energy_eV_per_atom": -1.569, "structure_is_by_analogy": true}, {"formula": "Rb3SbSe3", "space_group": "P2_13", "share_of_atoms": 0.35, "formation_energy_eV_per_atom": -1.128, "structure_is_from": "the Materials Project"}, {"formula": "RbSbSe2", "space_group": "P-1", "share_of_atoms": 0.2, "formation_energy_eV_per_atom": -0.819, "structure_is_from": "the Materials Project"}], "energy_above_that_mixture_meV_per_atom": 39}, "structure": {"cell": {"a": 7.435, "b": 11.333, "c": 5.871, "beta": 113.4}, "sites": [["Rb", "4a", 0, 0.1314, 0], ["Sb", "4a", 0.0398, 0.4361, 0.7442], ["O", "4a", 0.2148, 0.4969, 0.0907], ["Se", "4a", 0.3119, 0.1159, 0.6549]], "relaxed_in": "r²SCAN+rVV10", "before_relaxation": {"source": "a calculated one from the Open Quantum Materials Database", "space_group": "Cc", "cell": {"a": 7.707, "b": 10.955, "c": 5.917, "beta": 113.88}, "sites": [["Rb", "4a", 0, 0.1284, 0], ["Sb", "4a", 0.0392, 0.4323, 0.7173], ["O", "4a", 0.2119, 0.4938, 0.0742], ["Se", "4a", 0.313, 0.1174, 0.6492]]}}, "notes_on_the_results": {"notes": ["Through its 2 O and 2 Se, Sb shares edges with 2 Sb. That count leaves out Rb.", "The formation energy is relative to bcc Rb, rhombohedral Sb, O₂ molecules and trigonal Se.", "No moments survive from a start with parallel spins.", "The band gap is indirect, from a point near k = (0.52, 0, −0.39) to the zone-boundary point k = (0, 1, 0). The least direct gap lies at the zone-boundary point k = (0, 1, 0). Here k is in the reciprocal axes of the conventional cell."], "on_the_method": {"known_error": "On compounds with a large volume per atom in our tests, it missed measured formation enthalpies by 0.06 eV per atom and volumes by 1.7% on average. Its competing phases and elements may have used any of our builds. Put on one zero, their energies agreed within 0.13 meV per atom in nine of ten, but about one magnetic run in fifty ended in another state."}}, "run_times": {"relaxation_and_ground_state": ["The learned potential PET-MAD, first guess at the structure, which DFT may not use (8 atoms): 13 s on 4 vCPUs (AMD EPYC).", "r²SCAN+rVV10 single point, 3 runs (8 atoms): from 12 s (36 k-points) to 37 s (180 k-points) on 4 vCPUs (Intel Xeon), summing to 79 s.", "r²SCAN+rVV10 relaxation (8 atoms, 36 k-points, 7 steps): 32 s on 4 vCPUs (Intel Xeon).", "r²SCAN+rVV10 single point with band energies (8 atoms, 45 k-points, bands at 98 k-points): 18 s on 16 vCPUs (Intel Xeon).", "r²SCAN+rVV10 single point with band energies, 2 runs (8 atoms, 45 k-points): 18 s (bands at 15 k-points) and 27 s (bands at 30 k-points) on 4 vCPUs (Intel Xeon).", "r²SCAN+rVV10+SOC single point with band energies, 2 runs (8 atoms, 36 k-points): 11 s (bands at 12 k-points) and 13 s (with a search for the band edges over many further k-points) on 16 vCPUs (Intel Xeon).", "Together these used 22 vCPU-minutes."]}}